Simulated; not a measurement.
{"formula": "C10H7NS", "space_group": "P-1", "property": "effective masses", "method": {"name": "r²SCAN+rVV10 without spin–orbit coupling or phonons, as the bare bands' conductivity masses, averaged over each edge's carriers at 300 K", "program": "The DFT code and BoltzTraP2 26.3.1"}, "notes": ["A carrier's mass is the harmonic mean over directions.", "The distance to the next band is the least at one k-point, among the states within 0.1 eV of the edge.", "Coordinates of k are in the reciprocal axes of the conventional cell.", "The remaining notes are on the crystal's structure and ground state.", "In a crystal of molecules, the gap in r²SCAN+rVV10 was typically 35 to 45% narrower than by G₀W₀ in our tests."], "values": {"electron_mass_mₑ": 4.4, "electron_masses_by_direction_mₑ": {"at 12° from the normal to the bc plane": 2.6, "at 12° from c": 4.1, "at 7° from the normal to the ac plane": 21}, "electron_density_of_states_mass_mₑ": 5.5, "effective_density_of_conduction_states_at_300_K_per_cm3": 3.2e+20, "conduction_bottom_at": "near k = (−0.06, 0.24, 0.01)", "distance_to_the_next_conduction_band_eV": 0.03, "hole_mass_mₑ": 6.5, "hole_masses_by_direction_mₑ": {"along b": 3.3, "at 16° from [1−11]": 9.2, "at 18° from [10−1]": 18}, "hole_density_of_states_mass_mₑ": 7.2, "effective_density_of_valence_states_at_300_K_per_cm3": 4.8e+20, "valence_top_at": "zone-boundary point k = (0, 0.5, 0.5)", "distance_to_the_next_valence_band_eV": 0.06}, "structure": {"cell": {"a": 6.865, "b": 7.216, "c": 9.345, "alpha": 68.33, "beta": 71.74, "gamma": 85.12}, "sites": [["C", "2i", -0.0045, 0.176, 0.309], ["C", "2i", 0.0338, 0.7102, 0.0997], ["C", "2i", 0.0366, 0.2032, 0.1468], ["C", "2i", 0.1151, 0.7331, 0.9321], ["C", "2i", 0.1506, 0.6462, 0.2082], ["C", "2i", 0.1699, 0.2451, 0.854], ["C", "2i", 0.2009, 0.7883, 0.6071], ["C", "2i", 0.2984, 0.2539, 0.6911], ["C", "2i", 0.3122, 0.6992, 0.8451], ["C", "2i", 0.3536, 0.7276, 0.6835], ["H", "2i", 0.1147, 0.1329, 0.3673], ["H", "2i", 0.2347, 0.8028, 0.482], ["H", "2i", 0.2193, 0.3324, 0.6021], ["H", "2i", 0.3306, 0.1036, 0.6891], ["H", "2i", 0.4299, 0.6488, 0.9046], ["H", "2i", 0.4453, 0.3313, 0.6568], ["H", "2i", 0.5053, 0.6976, 0.6173], ["N", "2i", 0.2482, 0.5926, 0.2964], ["S", "2i", 0.2688, 0.1737, 0.0142]], "relaxed_in": "r²SCAN+rVV10", "starting_structure": "a measured one from the Crystallography Open Database"}, "ground_state": {"method": "r²SCAN+rVV10", "program": "dft", "energy_above_hull_meV_per_atom": 214, "magnetic_order": "none"}, "notes_on_the_results": {"on_the_method": {"known_error": "We have no test on crystals of molecules or on bands as narrow as its electrons' and holes', whose masses depend strongly on the functional, and whose real carriers often hop as small polarons."}}, "run_times": {"this_property": ["r²SCAN+rVV10 single point with band energies, 6 runs (38 atoms, 36 k-points): from 6 s (bands at 2 k-points) to 20 s (bands at 320 k-points) on 16 vCPUs (AMD EPYC), summing to 72 s.", "BoltzTraP2, band interpolation and Boltzmann transport (38 atoms, 5 bands, 386 irreducible k-points): 5 s on 4 vCPUs (AMD EPYC).", "Together these used 20 vCPU-minutes."]}}